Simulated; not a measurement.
{"formula": "Sn3S4", "space_group": "C2/m", "property": "one free layer's structure and bands, and the energy to peel it off the crystal", "method": {"name": "r²SCAN+rVV10, with HSE06 for the gap that is marked so", "program": "dft", "known_error": "In our tests its exfoliation energies lay within the wide scatter of measurements for three crystals and 35% under the one measurement for a fourth, the gaps of 11 monolayers were on average a fifth narrower than tunnelling spectra give on a substrate (which itself narrows them), and the ionisation energies of three dichalcogenides were within 0.15 eV of the usual values on a substrate, so that with the narrow gaps their affinities came out 0.4 to 0.6 eV too large, while wide-gap BN's ionisation energy was 1.5 eV too small. Those tests were all without HSE06."}, "notes": ["Here k is in the reciprocal vectors of the layer's cell.", "The layer's other figures leave out spin–orbit coupling.", "The layer was relaxed with about 14 Å of vacuum between its images, keeping its symmetry, and wasn't tested for distortions or unstable vibrations. Its cell is converged to about 0.3% by its stress, with any steps made between relaxations in fixed cells.", "The space group and the ground state are the bulk crystal's, as are the sizes of the errors in the later notes, though their warnings about the method hold for the layer too."], "caution": "Some of these results are doubtful; see the notes after them.", "values": {"exfoliation_energy_meV_per_Å2": 25.4, "exfoliation_energy_meV_per_atom": 103, "layer_band_gap_eV": 1.2, "layer_gap_is_direct": false, "layer_least_direct_gap_eV": 1.4, "layer_valence_top_at": "a point near k = (0.11, 0.28)", "layer_conduction_bottom_at": "a point near k = (0.38, −0.18)", "layer_band_gap_hse06_eV": 1.58, "layer_band_gap_with_spin_orbit_eV": 1.2, "layer_ionisation_energy_eV": 5.56, "layer_electron_affinity_eV": 4.36, "layer_magnetic_order": "none", "layer_thickness_between_outermost_nuclei_Å": 3.27, "layer_strain_when_freed_percent": {"least": -1.0, "greatest": -0.9}, "layer_spacing_in_the_crystal_Å": 5.97, "shortest_contact_between_layers_Å": 3.13}, "structure": {"free_layer": {"layer_group_in_its_standard_setting": "c2/m11", "cell": {"a": 3.729, "b": 7.691, "gamma": 104.03}, "columns": ["element", "x", "y", "height_Å"], "atoms": [["Sn", 0.2134, 0.4269, -1.636], ["Sn", 0.0, 0.0, 0.0], ["Sn", 0.7866, 0.5732, 1.636], ["S", 0.5476, 0.0953, -1.614], ["S", 0.8319, 0.6637, -0.869], ["S", 0.1681, 0.3363, 0.869], ["S", 0.4524, 0.9047, 1.614]], "relaxed_in": "r²SCAN+rVV10"}, "bulk_crystal": {"cell": {"a": 15.052, "b": 3.766, "c": 6.293, "beta": 108.37}, "sites": [["Sn", "2a", 0, 0, 0], ["Sn", "4i", 0.2588, 0, 0.2745], ["S", "4i", 0.1462, 0, 0.8425], ["S", "4i", 0.4189, 0, 0.7339]], "relaxed_in": "r²SCAN+rVV10", "starting_structure": "a calculated one from the Alexandria database"}}, "ground_state": {"method": "r²SCAN+rVV10", "program": "dft", "energy_above_hull_meV_per_atom": 90, "magnetic_order": "none"}, "notes_on_the_results": {"notes": ["Where the edges lie is less sure than the gap, since other valleys may come close.", "In HSE06, by the DFT code, at the same positions and without spin–orbit coupling, the layer's gap is 1.58 eV, indirect by 0.17 eV. The crystal's gap in HSE06 is 0.74 eV.", "In the DFT code's r²SCAN+rVV10, the layer's gap is 1.20 eV with spin–orbit coupling and 1.20 eV without.", "The shortest contact between the crystal's layers is Sn–S, which may be partly a chemical bond, unlike those in the van der Waals crystals of our tests.", "The remaining notes are on the crystal's structure and ground state.", "In r²SCAN+rVV10, a gap as narrow as this crystal's is often half the real one, or less."]}, "run_times": {"this_property": ["r²SCAN+rVV10 single point, 6 runs (7 atoms): from 10 s (24 k-points, cell with vacuum) to 23 s (224 k-points) on 4 vCPUs, summing to 1.7 min.", "r²SCAN+rVV10 single point, 17 runs (7 atoms, 224 k-points): 6 to 11 s each on 16 vCPUs, summing to 2.1 min.", "r²SCAN+rVV10 relaxation in a fixed cell, 4 runs (7 atoms, 32 k-points, cell with vacuum): from 8 s (4 steps) to 9 s (5 steps) on 16 vCPUs (AMD EPYC), summing to 34 s.", "r²SCAN+rVV10 single point with band energies, 2 runs (7 atoms, 18 k-points, bands at 63 k-points, cell with vacuum): 9 to 10 s each on 16 vCPUs (AMD EPYC).", "r²SCAN+rVV10 single point with band energies, 4 runs (7 atoms, 18 k-points, cell with vacuum): from 13 s to 18 s (both of those: bands at 30 k-points) on 4 vCPUs (AMD EPYC), summing to 65 s.", "HSE06 single point with band energies (7 atoms, 40 k-points, bands at 4 k-points, cell with vacuum): 22 s on 32 vCPUs (AMD EPYC).", "HSE06 single point with band energies (7 atoms, 135 k-points, bands at 6 k-points): 27 s on 16 vCPUs (AMD EPYC).", "r²SCAN+rVV10+SOC single point with band energies (7 atoms, 24 k-points, bands at 12 k-points, cell with vacuum): 9 s on 16 vCPUs (AMD EPYC).", "Together these used 80 vCPU-minutes."]}}